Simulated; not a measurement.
{"series": "addition to dangling bonds, as the face changes (reaction: C₂H₂(g) → C₂H₂*; crystal: Si; cover of the other sites: none)", "what_changes": "the face", "about": "These values are gathered from the members' own records, and the series may have further members that aren't given here. A pair of members is compared in the methods that have both. The methods disagree on it if two put it in opposite orders, each by more than any stated margin, and it's otherwise too close to tell if one is within that margin. Signs are counted likewise. A percentage is null where the mean size is within the margin. Agreement between methods doesn't show that they're right.", "quantities": [{"quantity": "the reaction energy, in eV", "methods_and_checks": ["Plane-wave PAW DFT on slabs in the DFT code, with no zero-point terms. A learned potential proposed the structures, r²SCAN+rVV10 converged them, and any other method is a single point on those. This sort of step missed our check against measurements. Against the measured activation energy of acetylene's sticking on Si(001), with zero-point terms added and the lowest of our mechanisms, r²SCAN+rVV10 was 0.50 eV too low (311% of its size). On the same structures the error was 0.48 eV (302%) in HSE06-D3(BJ), 0.41 eV (255%) in rev-vdW-DF2, 0.01 eV (6%) in RPBE. An apparent activation energy of sticking is only a rough measure of the saddle's energy from the gas. RPBE has no dispersion term, so can put a state that dispersion binds, as it does a large adsorbed molecule, far too high. The methods' agreement is therefore also counted without it."], "members": [{"member": "(001)-2×1 with rebonded SB steps, at two neighbouring rebonded atoms at a step's foot (bare Si and bare Si)", "note": "Its own record lists a doubt.", "r²SCAN+rVV10": -3.31, "HSE06-D3(BJ)": -3.29, "rev-vdW-DF2": -2.98, "RPBE": -2.55}, {"member": "(001)-2×1, at the two atoms of one dimer (bare Si and bare Si)", "note": "Its own record lists a doubt.", "r²SCAN+rVV10": -3.03, "HSE06-D3(BJ)": -3.06, "rev-vdW-DF2": -2.76, "RPBE": -2.34}], "agreement": {"margin": 0.03, "all methods but RPBE": {"on_each_member's_sign": {"agree": 2, "disagree": 0}, "on_each_pair's_order": {"agree": 1, "disagree": 0}}, "all methods": {"on_each_member's_sign": {"agree": 2, "disagree": 0}, "on_each_pair's_order": {"agree": 1, "disagree": 0}}, "HSE06-D3(BJ) against r²SCAN+rVV10": {"on_each_member's_sign": {"agree": 2, "disagree": 0}, "on_each_pair's_order": {"agree": 1, "disagree": 0}, "mean_difference": -0.005, "mean_absolute_difference_as_percent_of_the_mean_size": 0.8, "mean_absolute_difference_in_changes_between_members_as_percent_of_their_mean_size": 17.9}, "rev-vdW-DF2 against r²SCAN+rVV10": {"on_each_member's_sign": {"agree": 2, "disagree": 0}, "on_each_pair's_order": {"agree": 1, "disagree": 0}, "mean_difference": 0.3, "mean_absolute_difference_as_percent_of_the_mean_size": 9.5, "mean_absolute_difference_in_changes_between_members_as_percent_of_their_mean_size": 21.4}, "RPBE against r²SCAN+rVV10": {"on_each_member's_sign": {"agree": 2, "disagree": 0}, "on_each_pair's_order": {"agree": 1, "disagree": 0}, "mean_difference": 0.725, "mean_absolute_difference_as_percent_of_the_mean_size": 22.9, "mean_absolute_difference_in_changes_between_members_as_percent_of_their_mean_size": 25.0}}}]}